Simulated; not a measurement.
{"formula": "NaEuCr2O8", "space_group": "I-4", "property": "refractive index and optical absorption", "method": {"name": "r²SCAN by independent particles, moved to HSE06's gap, without excitons, local fields, phonons or spin–orbit coupling", "program": "dft", "known_error": "We have no test on magnets, and in our tests on 54 other crystals with direct gaps over 1.2 eV, it missed the refractive index measured below the gap by 3% on average."}, "notes": ["Spin–orbit coupling, which is left out, splits a partly filled f shell, and may change the gap and this spectrum markedly.", "The onsets share the error of HSE06's gap. We have no test on trivalent europium, whose empty 4f level may set the gap, and in our tests on three chalcogenides of divalent europium, whose gaps start from 4f levels, HSE06 was 1 to 1.5 eV narrower than the measured gap.", "Coordinates of k are in the reciprocal axes of the conventional cell.", "The remaining notes are on the crystal's structure and ground state.", "r²SCAN puts Eu's filled 4f levels too high, which narrows the gap of a compound of divalent Eu or closes it, and its volume can be 5% too small. It also binds trivalent Eu too weakly, by about 0.6 eV for each Eu atom beyond its usual error, in our test against measurement.", "Beside the open 4f shell of trivalent Ce, Eu or Yb, the gap in r²SCAN usually opens at the 4f levels, and was 4 to 8 times too narrow in our tests on five oxides.", "r²SCAN can choose the wrong magnetic order, or give one to a crystal that really has none."], "caution": "Some of these results are doubtful; see the notes after them.", "structure": {"cell": {"a": 5.06, "c": 11.547}, "sites": [["Na", "2a", 0, 0, 0], ["Eu", "2c", 0, 0.5, 0.25], ["Cr", "2b", 0, 0, 0.5], ["Cr", "2d", 0, 0.5, 0.75], ["O", "8g", 0.1181, 0.2399, 0.419], ["O", "8g", 0.1273, 0.7437, 0.8261]], "relaxed_in": "r²SCAN", "starting_structure": "a calculated one, made by putting other elements into a structure from the Materials Project or the Crystallography Open Database and relaxing it with the learned potential PET-OMat"}, "values": {"refractive_index_at_long_wavelengths": 2.19, "electronic_permittivity": 4.8, "refractive_index_at_589_nm": 2.36, "refractive_index_at_589_nm_by_polarisation": {"across c": 2.41, "along c": 2.27}, "birefringence_at_long_wavelengths": 0.079, "birefringence_at_589_nm": 0.136, "abbe_number": null, "onset_of_direct_absorption_at_1_per_μm_eV": 2.58, "onset_above_band_gap_eV": 0.01, "onset_of_direct_absorption_at_10_per_μm_eV": 2.6, "direct_absorption_at_589_nm_per_μm": 0, "efficiency_of_an_ideal_solar_cell_0.5_μm_thick_by_direct_absorption_percent": 10.8}, "ground_state": {"method": "r²SCAN", "program": "dft", "energy_above_hull_meV_per_atom": 21, "magnetic_order": "ferromagnetic", "kind_of_order_is_decided_in_this_method": false}, "notes_on_the_results": {"notes": ["Every transition is moved up by 2.25 eV, which makes the least direct gap 2.58 eV, as in HSE06. That is also its band gap.", "The transition across r²SCAN's least direct gap, at a point near k = (0.07, 0.22, 0), is forbidden or nearly so: its Kane energy 2|p|²/m is under 0.01 eV. No transition at that point up to 3.0 eV higher has a mean Kane energy of 1 eV. But absorption is strong just above that gap, so the transition across the least direct gap doesn't describe the edge.", "Up to 10 eV, the mean ε₂, smoothed by 0.1 eV, has peaks of 3.4 at 2.7 eV, 8.1 at 5.6 eV, 5.2 at 7.2 eV and 6.9 at 9.1 eV.", "The mean index rises by 0.5381 from 656 to 486 nm, for an Abbe number of 2.5, which doesn't count, since the crystal absorbs at or near those wavelengths.", "Sunlight (AM1.5G) offers 5.3 mA/cm² above the band gap of 2.58 eV, of which a film 500 nm thick on a mirror, with no reflection at its front, absorbs 5.2. With only the radiative loss of a perfect absorber with that gap, a film's efficiency would be 10.8%. That is as uncertain as the absorption near the edge.", "The shift exceeds the gap that it corrects, so the strength of the absorption near the edge is uncertain. Where that absorption is strong, the index is uncertain too, even at long wavelengths. In a magnet one shift for all transitions is crude, and those within an ion's own shell, which colour many such crystals, are missing. r²SCAN misplaces the f levels of Eu, so the transitions from or to them are unreliable.", "The remaining notes are on the crystal's structure and ground state.", "The crystal lies 21 meV per atom above another structure of this formula, one built by analogy with a form of NaLaCr₂O₈, in space group I-4m2.", "Its Eu has a moment of about 6 μB, which marks it as trivalent, or nearly so. The real trivalent ion has no moment in its ground state, since its orbital moment, which is left out here, cancels its spin. r²SCAN also puts its one empty majority-spin 4f level at or just above the Fermi level, which closes any real gap or makes it far too narrow.", "The magnetic order is undecided, since the lowest states are too close to rank with confidence."]}, "run_times": {"this_property": ["HSE06 single point with band energies (12 atoms, 4×4×4 k-mesh, bands at 3 k-points, spin-polarised): 24 s on 16 vCPUs (AMD EPYC).", "r²SCAN single point with independent-particle optics (12 atoms, 256 k-points, 110 bands, k·p interpolation between the k-points, spin-polarised): 2.7 min on 4 vCPUs (Intel Xeon).", "r²SCAN single point with independent-particle optics (12 atoms, 256 k-points, 1 k-point for the optics, 37 empty bands, spin-polarised): 2.6 min on 4 vCPUs (Intel Xeon).", "Together these used 28 vCPU-minutes."]}}